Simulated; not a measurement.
{"formula": "La2Co2O5", "space_group": "Pnma", "property": "refractive index and optical absorption", "method": {"name": "r²SCAN+U by independent particles, moved to HSE06's gap, without excitons, local fields, phonons or spin–orbit coupling", "program": "dft", "known_error": "We have no test on magnets, and in our tests on 54 other crystals with direct gaps over 1.2 eV, it missed the refractive index measured below the gap by 3% on average."}, "notes": ["In a magnet one shift for all transitions is crude, and those within an ion's own shell, which colour many such crystals, are missing. r²SCAN+U misplaces the f levels of La, so the transitions from or to them are unreliable.", "The onsets share the error of HSE06's gap. In our tests on 44 magnetic insulators of 3d metals, HSE06 missed the measured gap, mostly an edge of absorption, by 0.7 eV on average, and was usually too wide.", "The remaining notes are on the crystal's structure and ground state.", "In our tests on oxides, the gap in r²SCAN with a U missed measured ones by 0.5 eV on average, and was about as often too wide as too narrow.", "r²SCAN+U can choose the wrong magnetic order, or give one to a crystal that really has none."], "structure": {"cell": {"a": 5.523, "b": 15.888, "c": 5.676}, "sites": [["La", "8d", 0.0303, 0.1125, 0.4862], ["Co", "4a", 0, 0, 0], ["Co", "4c", 0.0508, 0.25, 0.9467], ["O", "4c", 0.4071, 0.25, 0.8807], ["O", "8d", 0.0326, 0.6407, 0.9213], ["O", "8d", 0.284, 0.0172, 0.7821]], "relaxed_in": "r²SCAN+U (U = 2.3 eV on Co)", "starting_structure": "a calculated one from the Materials Project"}, "values": {"refractive_index_at_long_wavelengths": 2.1, "electronic_permittivity": 4.4, "refractive_index_at_589_nm": 2.16, "refractive_index_at_589_nm_by_polarisation": {"along a": 2.14, "along b": 2.16, "along c": 2.17}, "birefringence_at_long_wavelengths": 0.019, "birefringence_at_589_nm": 0.021, "abbe_number": 25, "onset_of_direct_absorption_at_1_per_μm_eV": 3.8, "onset_above_band_gap_eV": 0.52, "onset_of_direct_absorption_at_10_per_μm_eV": 4.16, "direct_absorption_at_589_nm_per_μm": 0, "efficiency_of_an_ideal_solar_cell_0.5_μm_thick_by_direct_absorption_percent": 0.5}, "ground_state": {"method": "r²SCAN+U", "program": "dft", "energy_above_hull_meV_per_atom": 24, "magnetic_order": "antiferromagnetic"}, "notes_on_the_results": {"notes": ["Every transition is moved up by 0.79 eV, which makes the least direct gap 3.28 eV, as in HSE06. That is also its band gap.", "The transition across r²SCAN+U's least direct gap, at Γ, is forbidden or nearly so: its Kane energy 2|p|²/m is under 0.01 eV. The first transition at that point whose mean Kane energy is 1 eV or more lies 1.49 eV higher.", "Direct absorption that is under 1 per μm, but can still matter in a thick piece, begins at the least direct gap of 3.28 eV.", "The polarisations' onsets lie close together: their spread, from where one reaches 1 per μm to where all do, is 0.01 eV.", "Up to 10 eV, the mean ε₂, smoothed, has peaks of 0.93 at 4.2 eV and 5.1 at 8.9 eV."]}, "run_times": {"this_property": ["HSE06 single point with band energies (36 atoms, 18 k-points, bands at 7 k-points, spin-polarised): 5.6 min on 32 vCPUs (AMD EPYC).", "r²SCAN+U single point with independent-particle optics, 2 runs (36 atoms, 100 k-points, spin-polarised): 4.7 min (1 k-point for the optics, 187 empty bands) and 45 min (243 empty bands) on 16 vCPUs (AMD EPYC).", "Together these used 16 vCPU-hours."]}}